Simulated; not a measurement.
{"series": "Ions by the loss of NMe2 from HfF(NMe2)ₙ, in the gas", "what_changes": "the number of NMe2 ligands, n", "about": "These values are gathered from the members' own records, and the series may have further members that aren't given here. A pair of members is compared in the methods that have both. The methods disagree on it if two put it in opposite orders, each by more than any stated margin, and it's otherwise too close to tell if one is within that margin. Signs are counted likewise. A percentage is null where the mean size is within the margin. Agreement between methods doesn't show that they're right.", "quantities": [{"quantity": "the threshold at 0 K of dissociative attachment, with the electron on what is lost, in eV", "methods_and_checks": ["A threshold is the least energy that an electron has to bring for the parts at rest, with no barrier or resonance calculated, and a negative one means that the step gives out energy. Single points in PySCF, in a triple-zeta basis with diffuse functions (quadruple zeta for CCSD(T)), on ωB97X-D3(BJ) structures, with a shared spin–orbit shift and, unless the value is vertical, zero-point energy. A member may never have been made. Each ion has the lowest form that any start reached. Other isomers weren't searched for, and may lie lower. Thresholds of attachment aren't checked against measurements."], "members": [{"member": "e⁻ + HfF(NMe2) → HfF + NMe2⁻", "ωB97M-V": 3.36, "PBE0-D3(BJ)": 3.42, "r²SCAN-D4": 3.27, "B2GP-PLYP-D3(BJ)": 3.56, "CCSD(T)": 3.48}, {"member": "e⁻ + HfF(NMe2)2 → HfF(NMe2) + NMe2⁻", "ωB97M-V": 3.25, "PBE0-D3(BJ)": 3.47, "r²SCAN-D4": 3.69, "B2GP-PLYP-D3(BJ)": 3.41}, {"member": "e⁻ + HfF(NMe2)3 → HfF(NMe2)2 + NMe2⁻", "ωB97M-V": 3.65, "PBE0-D3(BJ)": 3.52, "r²SCAN-D4": 3.43, "B2GP-PLYP-D3(BJ)": 3.71}], "agreement": {"margin": 0.05, "all methods": {"on_each_member's_sign": {"agree": 3, "disagree": 0}, "on_each_pair's_order": {"agree": 1, "disagree": 2}}, "PBE0-D3(BJ) against ωB97M-V": {"on_each_member's_sign": {"agree": 3, "disagree": 0}, "on_each_pair's_order": {"agree": 1, "disagree": 0, "too_close_to_tell": 2}, "mean_difference": 0.05, "mean_absolute_difference_as_percent_of_the_mean_size": 4.0, "mean_absolute_difference_in_changes_between_members_as_percent_of_their_mean_size": 87.5}, "r²SCAN-D4 against ωB97M-V": {"on_each_member's_sign": {"agree": 3, "disagree": 0}, "on_each_pair's_order": {"agree": 1, "disagree": 2}, "mean_difference": 0.0433, "mean_absolute_difference_as_percent_of_the_mean_size": 7.3, "mean_absolute_difference_in_changes_between_members_as_percent_of_their_mean_size": 165.0}, "B2GP-PLYP-D3(BJ) against ωB97M-V": {"on_each_member's_sign": {"agree": 3, "disagree": 0}, "on_each_pair's_order": {"agree": 3, "disagree": 0}, "mean_difference": 0.14, "mean_absolute_difference_as_percent_of_the_mean_size": 4.1, "mean_absolute_difference_in_changes_between_members_as_percent_of_their_mean_size": 35.0}}}, {"quantity": "the threshold at 0 K of dissociative ionisation, in eV", "methods_and_checks": ["A threshold is the least energy that an electron has to bring for the parts at rest, with no barrier or resonance calculated, and a negative one means that the step gives out energy. Single points in PySCF, in a triple-zeta basis with diffuse functions (quadruple zeta for CCSD(T)), on ωB97X-D3(BJ) structures, with a shared spin–orbit shift and, unless the value is vertical, zero-point energy. A member may never have been made. Each ion has the lowest form that any start reached. Other isomers weren't searched for, and may lie lower. The check that follows covers only the members that are marked as within it. On 16 measured thresholds of dissociative ionisation (of halomethanes, three hydrides and three carbonyls), ωB97M-V is off by a mean of 0.25 eV (2.1%), which passes the limit of 3% that was set beforehand, as do its trends."], "members": [{"member": "e⁻ + HfF(NMe2) → HfF⁺ + NMe2 + 2 e⁻", "note": "In ωB97M-V, HfF⁺ is a mixture of spins (⟨S²⟩ is 0.38, against 0.00 for a pure singlet), and no energy is corrected for that.", "ωB97M-V": 10.97, "PBE0-D3(BJ)": 10.94, "r²SCAN-D4": 10.69, "B2GP-PLYP-D3(BJ)": 11.18, "CCSD(T)": 11.21}, {"member": "e⁻ + HfF(NMe2)2 → HfF(NMe2)⁺ + NMe2 + 2 e⁻", "ωB97M-V": 10.31, "PBE0-D3(BJ)": 10.2, "r²SCAN-D4": 10.18, "B2GP-PLYP-D3(BJ)": 10.32}, {"member": "e⁻ + HfF(NMe2)3 → HfF(NMe2)2⁺ + NMe2 + 2 e⁻", "ωB97M-V": 10.08, "PBE0-D3(BJ)": 9.9, "r²SCAN-D4": 9.85, "B2GP-PLYP-D3(BJ)": 10.09}], "agreement": {"margin": 0.05, "all methods": {"on_each_member's_sign": {"agree": 3, "disagree": 0}, "on_each_pair's_order": {"agree": 3, "disagree": 0}}, "PBE0-D3(BJ) against ωB97M-V": {"on_each_member's_sign": {"agree": 3, "disagree": 0}, "on_each_pair's_order": {"agree": 3, "disagree": 0}, "mean_difference": -0.107, "mean_absolute_difference_as_percent_of_the_mean_size": 1.0, "mean_absolute_difference_in_changes_between_members_as_percent_of_their_mean_size": 16.9}, "r²SCAN-D4 against ωB97M-V": {"on_each_member's_sign": {"agree": 3, "disagree": 0}, "on_each_pair's_order": {"agree": 3, "disagree": 0}, "mean_difference": -0.213, "mean_absolute_difference_as_percent_of_the_mean_size": 2.0, "mean_absolute_difference_in_changes_between_members_as_percent_of_their_mean_size": 16.9}, "B2GP-PLYP-D3(BJ) against ωB97M-V": {"on_each_member's_sign": {"agree": 3, "disagree": 0}, "on_each_pair's_order": {"agree": 3, "disagree": 0}, "mean_difference": 0.0767, "mean_absolute_difference_as_percent_of_the_mean_size": 0.7, "mean_absolute_difference_in_changes_between_members_as_percent_of_their_mean_size": 22.5}}}, {"quantity": "the threshold at 0 K of dissociative attachment, with the electron on what remains, in eV", "methods_and_checks": ["A threshold is the least energy that an electron has to bring for the parts at rest, with no barrier or resonance calculated, and a negative one means that the step gives out energy. Single points in PySCF, in a triple-zeta basis with diffuse functions (quadruple zeta for CCSD(T)), on ωB97X-D3(BJ) structures, with a shared spin–orbit shift and, unless the value is vertical, zero-point energy. A member may never have been made. Each ion has the lowest form that any start reached. Other isomers weren't searched for, and may lie lower. Thresholds of attachment aren't checked against measurements."], "members": [{"member": "e⁻ + HfF(NMe2) → HfF⁻ + NMe2", "ωB97M-V": 3.84, "PBE0-D3(BJ)": 3.6, "r²SCAN-D4": 3.38, "B2GP-PLYP-D3(BJ)": 3.98, "CCSD(T)": 3.88}, {"member": "e⁻ + HfF(NMe2)2 → HfF(NMe2)⁻ + NMe2", "ωB97M-V": 3.41, "PBE0-D3(BJ)": 3.42, "r²SCAN-D4": 3.46, "B2GP-PLYP-D3(BJ)": 3.55}, {"member": "e⁻ + HfF(NMe2)3 → HfF(NMe2)2⁻ + NMe2", "ωB97M-V": 3.75, "PBE0-D3(BJ)": 3.62, "r²SCAN-D4": 3.59, "B2GP-PLYP-D3(BJ)": 3.77}], "agreement": {"margin": 0.05, "all methods": {"on_each_member's_sign": {"agree": 3, "disagree": 0}, "on_each_pair's_order": {"agree": 1, "disagree": 2}}, "PBE0-D3(BJ) against ωB97M-V": {"on_each_member's_sign": {"agree": 3, "disagree": 0}, "on_each_pair's_order": {"agree": 2, "disagree": 0, "too_close_to_tell": 1}, "mean_difference": -0.12, "mean_absolute_difference_as_percent_of_the_mean_size": 3.5, "mean_absolute_difference_in_changes_between_members_as_percent_of_their_mean_size": 58.1}, "r²SCAN-D4 against ωB97M-V": {"on_each_member's_sign": {"agree": 3, "disagree": 0}, "on_each_pair's_order": {"agree": 1, "disagree": 2}, "mean_difference": -0.19, "mean_absolute_difference_as_percent_of_the_mean_size": 6.1, "mean_absolute_difference_in_changes_between_members_as_percent_of_their_mean_size": 118.6}, "B2GP-PLYP-D3(BJ) against ωB97M-V": {"on_each_member's_sign": {"agree": 3, "disagree": 0}, "on_each_pair's_order": {"agree": 3, "disagree": 0}, "mean_difference": 0.1, "mean_absolute_difference_as_percent_of_the_mean_size": 2.7, "mean_absolute_difference_in_changes_between_members_as_percent_of_their_mean_size": 27.9}}}]}